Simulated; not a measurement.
{"fragment": "CN", "formula": "CN", "face": "NiAl(110)", "about": "Part of a network of reactions for the thermal atomic layer deposition of NiAl on itself. The slab was cut from the crystal at rev-vdW-DF2's lattice (a = 2.881 Å), and is 6.2 Å thick, with its lowest 50% of atoms held and Al and Ni outermost. In rev-vdW-DF2 it had the lowest surface energy of 8 endings of 5 low-index faces that aren't polar, each in its smallest cell, at chemical potentials midway between those of the film's equilibria with its two neighbouring solids. In rev-vdW-DF2's tests of this slab with Cl, CO and an adatom, a finer k-mesh than the energies' moved an energy of adsorption by up to 0.02 eV (1.2%), a wider cell (where the site was the same) by 0.01 eV (1.1%), and more held layers by 0.04 eV (2.9%), where the percentages are of those energies' mean size.", "method": "Plane-wave PAW DFT. rev-vdW-DF2 made the structures and vibrations, from starts that learned potentials proposed, and r²SCAN+rVV10, optB88-vdW and RPBE are single points on those structures. optB88-vdW is close kin to rev-vdW-DF2, so their agreement shows little, and RPBE has no dispersion, so it binds large fragments too weakly. A star marks what is adsorbed. Each fragment is alone in its cell on a clean face, where a film that grows is crowded and rough. Energies are electronic, with no zero-point energy unless they say so. The slab is Al32Ni32, with its lowest 32 atoms held, in a cell of 0.94 nm² by 20 Å, with a dipole correction. Its k-mesh is 2×2 shifted for structures and 3×3 for energies, which are extrapolated from a Gaussian smearing of 0.2 eV. Each energy had a search for lower electronic states. rev-vdW-DF2's also tested for a magnet, and the other methods have spin only where it found one. Free molecules and solids were relaxed in rev-vdW-DF2 too, in cells and meshes of their own, and each method has one cutoff for them and the slab. Atoms count as bonded within 1.22 times the sum of their covalent radii plus 0.1 Å, and hollows of different stacking aren't told apart. Wavenumbers are with the slab held still, so by the reduced mass the stretch of a bond to one of its atoms is too low, by up to about half where that atom is much the lighter.", "search": "The learned potential PET-MAD relaxed 40 starts, which were made by docking it at random sites. It then tried 16 changes to the lowest. Another learned potential relaxed 48 more starts. DFT relaxed 3 of the proposed structures.", "known_errors": ["Against 9 binding energies of H, O and small molecules on Ru, Rh and Ir, derived from measurements, the mean absolute error was 0.33 eV (29% of the mean size) in rev-vdW-DF2, 0.49 (43%) in r²SCAN+rVV10, 0.33 (29%) in optB88-vdW and 0.29 (25%) in RPBE. In rev-vdW-DF2, all of them were too strong. RPBE's error is mostly that of NH₃ and two alkanes, which it binds too weakly or not at all. In rev-vdW-DF2, 7 differences between them of over 0.2 eV (0.61 on average) were 25% off, and 100% had the right sign. So rev-vdW-DF2 missed our pass mark (0.2 eV and 25%, with differences under 50% off and 85% right in sign). Trends between faces are barely tested. No measured case had a halogen, a precursor or a large ligand, or was on Mo or a compound.", "A random 75 early fragments were searched again, about three times as hard and from another seed. In rev-vdW-DF2 that found a state over 0.1 eV lower (3% of a mean formation energy) in 6 of them, by at most 0.8 eV. The larger ones among them had had about 50 to 65 starts on PET-MAD, where later ones have 112."], "formation_energy_eV": {"reaction": "CH4(g) + NH3(g) → CN* + 3.5 H2(g)", "rev-vdW-DF2": 2.27, "r²SCAN+rVV10": 2.38, "optB88-vdW": 2.18, "RPBE": 2.97, "range": "0.79 eV, 32% of their mean size (0.20 eV without RPBE)", "signs": "agree"}, "in_rev-vdW-DF2": {"bonded": "C to 1 Al and 2 Ni; N to 1 Al and 2 Ni", "bonds_to_the_slab_Å": {"C1–Al(s)": [1.99], "C1–Ni(s)": [2.08, 2.09], "N2–Al(s)": [1.97], "N2–Ni(s)": [2.24, 2.24]}, "own_bonds_Å": {"C1–N2": 1.24}, "bader_charge_e": -1.39, "bader_charges_e": {"C1": 0.06, "N2": -1.45}, "work_function_eV": {"clean": 4.89, "with_it": 4.89}, "d_band_centre_of_the_bonded_atoms_when_clean_eV": -1.53, "largest_move_of_a_slab_atom_Å": 0.16, "wavenumbers_cm-1": "193 273 303 321 391 1654", "poses_and_their_eV_above_it_on_the_structures_mesh": [["C to 1 Al and 2 Ni; N to 1 Al and 2 Ni", 0.0], ["C to 2 Al and 2 Ni; N to 1 Al and 1 Ni", 0.07]], "structure_Å": "C1 0.00 0.00 1.14; N2 1.00 -0.71 1.33; Al(s) -1.35 0.95 0.04; Ni(s) -0.44 -1.57 -0.17; Ni(s) 1.33 0.93 -0.17; Al(s) 2.22 -1.57 0.06"}, "run_times": ["a search for a fragment's poses with the learned potential PET-MAD (66 atoms): 127 s on 16 vCPUs (AMD EPYC).", "relaxations with a learned potential, and not DFT (66 atoms): 11 s on one shared H100.", "rev-vdW-DF2 relaxation of a slab, 4 runs (64 to 66 atoms): 23 to 97 s each on 16 vCPUs (AMD EPYC).", "rev-vdW-DF2 single point on a slab, with a search for lower electronic states, 4 runs (64 to 66 atoms): 11 to 178 s each on 16 vCPUs (AMD EPYC).", "r²SCAN+rVV10 single point on a slab, with a search for lower electronic states, 2 runs (64 to 66 atoms): 55 to 89 s each on 16 vCPUs (AMD EPYC).", "optB88-vdW single point on a slab, with a search for lower electronic states, 2 runs (64 to 66 atoms): 19 to 33 s each on 16 vCPUs (AMD EPYC).", "RPBE single point on a slab, with a search for lower electronic states, 2 runs (64 to 66 atoms): 16 to 27 s each on 16 vCPUs (AMD EPYC).", "rev-vdW-DF2 force constants of an adsorbate by finite differences in the DFT code (66 atoms): 121 s on 16 vCPUs (AMD EPYC)."]}